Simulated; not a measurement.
{"formula": "VMnNi2", "space_group": "P4/mmm", "property": "relaxed structure and formation energy", "method": {"name": "r²SCAN", "program": "dft", "known_error": "On magnetic metals in our tests, it missed measured formation enthalpies by 0.08 eV per atom and volumes by 2% on average. Its competing phases and elements may have used any of our builds. Put on one zero, their energies agreed within 0.13 meV per atom in nine of ten, but about one magnetic run in fifty ended in another state."}, "notes": ["A learned potential took the relaxation's first steps, and DFT finished it. No distortion of lower symmetry was looked for, except any that an order of spins or orbitals brings, so the crystal may be unstable against one.", "The hull is built from a list of measured and predicted phases of these elements, in the same method. Most of those were relaxed by a learned potential and then loosely by DFT, which in a few left the potential's cell as it was.", "In our tests the cohesive energies of 22 transition metals missed by 0.4 eV per atom on average, and a compound carries its elements' errors in proportion.", "The states at the Fermi level are averaged over about 0.1 eV.", "The formation energy is relative to bcc V, antiferromagnetic δ-Mn (lower in r²SCAN than its usual form) and ferromagnetic fcc Ni.", "Our list of phases has no other structure of this formula, so none was compared.", "r²SCAN can give a metal moments that are too large, or that the real one lacks, and can choose the wrong order."], "values": {"formation_energy_eV_per_atom": -0.253, "energy_above_hull_meV_per_atom": 0, "cohesive_energy_eV_per_atom": 4.55, "band_gap_eV": 0.0, "states_at_fermi_level_per_eV_per_atom": 0.38, "unenhanced_sommerfeld_coefficient_mJ_per_K2_per_mol_of_atoms": 0.89, "density_g_per_cm3": 7.93, "volume_Å3_per_atom": 11.68, "magnetic_order": "ferrimagnetic", "kind_of_order_is_decided_in_this_method": true, "net_moment_μB_per_formula_unit": 1.83, "dimensions_of_bonding": 3, "is_polar": false, "nearest_neighbours_Å": {"Ni–Ni": 2.53, "V–Mn": 2.53}, "neighbours": {"V": "4 Mn at 2.53 Å and 8 Ni at 2.56 Å [cuboctahedron]", "Mn": "4 V at 2.53 Å and 8 Ni at 2.56 Å [cuboctahedron]", "Ni": "4 Ni at 2.53 Å, 4 V at 2.56 Å and 4 Mn at 2.56 Å [cuboctahedron]"}, "shortest_distances_of_other_pairs_Å": {"V–V": 3.57, "Mn–Mn": 3.57}, "lowest_mixture_of_other_formulas": [{"formula": "MnNi", "space_group": "Pm-3m", "share_of_atoms": 0.5, "formation_energy_eV_per_atom": -0.292, "structure_is_from": "the Materials Project"}, {"formula": "V3Ni2", "space_group": "P2/m", "share_of_atoms": 0.312, "formation_energy_eV_per_atom": -0.192, "structure_is_from": "the Materials Project"}, {"formula": "VNi2", "space_group": "Immm", "share_of_atoms": 0.188, "formation_energy_eV_per_atom": -0.226, "structure_is_from": "the Materials Project"}], "energy_above_that_mixture_meV_per_atom": -4}, "structure": {"cell": {"a": 3.574, "c": 3.659}, "sites": [["V", "1a", 0, 0, 0], ["Mn", "1c", 0.5, 0.5, 0], ["Ni", "2e", 0, 0.5, 0.5]], "relaxed_in": "r²SCAN", "before_relaxation": {"source": "a calculated one from the Alexandria database", "space_group": "P4/mmm", "cell": {"a": 3.544, "c": 3.7}, "sites": [["V", "1a", 0, 0, 0], ["Mn", "1c", 0.5, 0.5, 0], ["Ni", "2e", 0, 0.5, 0.5]]}}, "notes_on_the_results": {"notes": ["The relaxed crystal is itself among the listed phases, one from Alexandria."]}, "run_times": {"relaxation_and_ground_state": ["The learned potential PET-OMat, first guess at the structure, which DFT may not use (4 atoms): 8 s on 4 vCPUs (Intel Xeon).", "r²SCAN single point, 2 runs (spin-polarised): 14 s (4 atoms, 200 k-points) and 39 s (8 atoms, 448 k-points, light settings) on 4 vCPUs (AMD EPYC).", "r²SCAN relaxation (4 atoms, 810 k-points, spin-polarised, 6 steps): 16 s on 4 vCPUs (AMD EPYC).", "r²SCAN relaxation, 2 runs (spin-polarised): 16 s (4 atoms, 4,394 k-points, 5 steps) and 19 s (8 atoms, 384 k-points, 7 steps) on 16 vCPUs (AMD EPYC).", "r²SCAN single point, 12 runs (spin-polarised, light settings): from 8 s (4 atoms, 896 k-points) to 51 s (8 atoms, 512 k-points) on 4 vCPUs, summing to 3.4 min.", "r²SCAN single point, 2 runs (spin-polarised): 14 s (16 atoms, 256 k-points, light settings) and 19 s (8 atoms, 900 k-points) on 16 vCPUs (AMD EPYC).", "r²SCAN single point with band energies (4 atoms, 4,394 k-points, bands at 397 k-points, spin-polarised): 13 s on 16 vCPUs (AMD EPYC).", "Together these used 40 vCPU-minutes."]}}